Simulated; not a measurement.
{"formula": "V3O7", "space_group": "C2/c", "property": "surface energy and band edges", "of": {"face": "(0 0 1)", "terminations": ["O, with V2O2 at 1.47 Å beneath it as cut", "O, with V at 0.61 Å and O at 1.13 Å beneath it as cut"]}, "method": {"name": "r²SCAN+U (U = 1 eV on V) on a slab", "program": "dft"}, "notes": ["Those differ slightly, which adds to the error of any difference between the runs, and can by itself fail a check.", "The cut isn't flat, but goes round some atoms.", "The cut breaks 7.4 V–O (1.76 to 2.02 Å) bonds per nm², for the two new faces together.", "The slab's two sides differ, so its energy and stress are their means, and any pair of numbers is in the order of the terminations.", "With a U, the d or f electrons at a face may have several states, and no other was sought.", "The slab is bare and stoichiometric. A learned potential (PET-OMat) chose its cut.", "The remaining notes are on the crystal's structure and ground state.", "r²SCAN+U can choose the wrong magnetic order, or give one to a crystal that really has none.", "A U can give moments to a compound with one d electron that really has none, as it does the metal SrVO₃, and VO₂, whose ions really pair."], "caution": "Some of these results are doubtful; see the notes after them.", "values": {"mean_surface_energy_J_per_m2": null, "ionisation_energy_eV": null, "electron_affinity_eV": null}, "structure": {"cell": {"a": 22.075, "b": 3.654, "c": 18.294, "beta": 95.71}, "sites": [["V", "4e", 0, 0.1915, 0.25], ["V", "8f", 0.0315, 0.2514, 0.4445], ["V", "8f", 0.1614, 0.2544, 0.2542], ["V", "8f", 0.1702, 0.2454, 0.6241], ["V", "8f", 0.195, 0.186, 0.4404], ["O", "4e", 0, 0.7455, 0.25], ["O", "8f", 0.0026, 0.2481, 0.1405], ["O", "8f", 0.0238, 0.2501, 0.9744], ["O", "8f", 0.0891, 0.251, 0.2668], ["O", "8f", 0.1019, 0.2442, 0.5906], ["O", "8f", 0.1058, 0.2461, 0.4362], ["O", "8f", 0.1722, 0.2467, 0.7311], ["O", "8f", 0.183, 0.2536, 0.1529], ["O", "8f", 0.1929, 0.2603, 0.9396], ["O", "8f", 0.204, 0.2517, 0.3349], ["O", "8f", 0.2137, 0.2528, 0.5483]], "relaxed_in": "r²SCAN+U (U = 1 eV on V)", "starting_structure": "a calculated one from the Materials Project", "slab": {"atoms": 120, "thickness_A": 36.4, "surface_cell": {"a": 3.65, "b": 11.19, "gamma": 99.4}}}, "ground_state": {"method": "r²SCAN+U", "program": "dft", "energy_above_hull_meV_per_atom": 1, "magnetic_order": "ferromagnetic", "kind_of_order_is_decided_in_this_method": false}, "notes_on_the_results": {"notes": ["As cut, the slab has an electric field inside, from a polar cut or from charge that passes between its sides, and it wasn't relaxed. Another termination of this face needn't have one. Such a field tilts a slab's levels, and makes its energy depend on its thickness. Its electrons may also have filled other orbitals than the crystal's, which can itself give a field. So its figures are unreliable, and none is given as a value.", "The remaining notes are on the crystal's structure and ground state.", "The magnetic order is undecided, since the lowest states are too close to rank with confidence.", "The gap depends on the order: in r²SCAN+U and on the same k-points, another state, with opposed spins and no net moment, has a gap that is 0.07 eV wider."], "on_the_method": {"known_error": "None applies, since it gives no value."}}, "run_times": {"this_property": ["The learned potential PET-OMat, first guess at the structure, which DFT may not use (60 atoms): 16 s on 4 vCPUs (Intel Xeon).", "The learned potential PET-OMat, screening and relaxations of candidate slabs, 5 runs: from 11 s (at most 96 atoms) to 35 min (at most 200 atoms, 12 faces) on 16 vCPUs (AMD EPYC), summing to 53 min.", "r²SCAN+U relaxation in a fixed cell, 9 runs (spin-polarised): from 3.0 min (60 atoms, 14 k-points, cell with vacuum, 7 steps) to 25 min (120 atoms, 7 k-points, cell with vacuum, 21 steps) on 16 vCPUs (AMD EPYC), summing to 95 min.", "r²SCAN+U relaxation in a fixed cell (120 atoms, 20 k-points, spin-polarised, cell with vacuum, 6 steps): 11 min on 32 vCPUs (AMD EPYC).", "r²SCAN+U single point, 12 runs (spin-polarised): from 33 s (60 atoms, 5 k-points, cell with vacuum) to 7.9 min (120 atoms, 24 k-points, cell with vacuum) on 16 vCPUs (AMD EPYC), summing to 37 min.", "r²SCAN+U single point, 3 runs (spin-polarised, cell with vacuum): from 5.9 min (120 atoms, 30 k-points) to 50 min (180 atoms, 30 k-points) on 32 vCPUs, summing to 65 min.", "r²SCAN+U single point with band energies, 4 runs (spin-polarised): from 22 s (60 atoms, 12 k-points, bands at 1 k-point) to 12 min (120 atoms, 24 k-points, bands at 26 k-points, cell with vacuum) on 16 vCPUs (AMD EPYC), summing to 20 min.", "HSE06 single point with band energies (60 atoms, 12 k-points, bands at 1 k-point, spin-polarised): 2.1 min on 32 vCPUs (AMD EPYC).", "HSE06 single point (60 atoms, 5 k-points, spin-polarised, cell with vacuum): 57 min on 16 vCPUs (AMD EPYC).", "r²SCAN+U single point, 2 runs (120 atoms, spin-polarised, cell with vacuum): 1.8 h (24 k-points) and 10 h (75 k-points) on 32 vCPUs.", "HSE06 single point, unfinished (60 atoms, 10 k-points, spin-polarised, cell with vacuum): 20 h on 16 vCPUs (AMD EPYC).", "Together these used 820 vCPU-hours.", "These runs were for 5 cuts of its faces together."]}}